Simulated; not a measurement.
{"formula": "La2Ti3O9", "space_group": "P2_1", "property": "electric field gradients and quadrupole couplings", "method": {"name": "r²SCAN", "program": "dft", "known_error": "In our tests on 74 crystals, 83 quadrupole couplings of various elements lay typically 10% from the measured ones, and within 25% four times in five, though small ones can be far off."}, "notes": ["The gradients are for atoms at rest. Vzz is the tensor's principal value of largest size. A coupling is the size of eQVzz/h, for the isotope's tabulated quadrupole moment Q (Stone, IAEA, INDC(NDS)-0833, 2021). A site's number counts its element's sites in the structure's order.", "The remaining notes are on the crystal's structure and ground state.", "In a wide-gap oxide of Ti, V, Nb, Ta, Mo or W, the gap in r²SCAN is typically 0 to 15% below the measured edge of absorption, by our tests."], "caution": "Some of these results are doubtful; see the notes after them.", "structure": {"cell": {"a": 8.483, "b": 5.816, "c": 8.754, "beta": 113.82}, "sites": [["La", "2a", 0.2023, 0, 0.0853], ["La", "2a", 0.1789, 0.5117, 0.7419], ["Ti", "2a", 0.0987, 0.4644, 0.3054], ["Ti", "2a", 0.4956, 0.7333, 0.4771], ["Ti", "2a", 0.5263, 0.4358, 0.1853], ["O", "2a", 0.0264, 0.3774, 0.458], ["O", "2a", -0.0048, 0.7453, 0.8542], ["O", "2a", -0.0085, 0.2241, 0.8067], ["O", "2a", 0.3126, 0.3708, 0.031], ["O", "2a", 0.3422, 0.4634, 0.3786], ["O", "2a", 0.3467, 0.9757, 0.3924], ["O", "2a", 0.3276, 0.8672, 0.9081], ["O", "2a", 0.4347, 0.2207, 0.7036], ["O", "2a", 0.4074, 0.704, 0.6656]], "relaxed_in": "r²SCAN", "starting_structure": "a calculated one from the Materials Project"}, "values": {"sites": {"La1": {"Vzz_1e21_V_per_m2": -20.1, "asymmetry": 0.22, "Vzz_axis": "at 16° to its shortest bond (to O)", "isotope": "139La", "quadrupole_coupling_size_MHz": 99.9, "highest_NQR_line_MHz": 21.3}, "La2": {"Vzz_1e21_V_per_m2": 16.7, "asymmetry": 0.72, "Vzz_axis": "at 86° to its shortest bond (to O)", "isotope": "139La", "quadrupole_coupling_size_MHz": 83.4, "highest_NQR_line_MHz": 16.9}, "Ti1": {"Vzz_1e21_V_per_m2": -4.75, "asymmetry": 0.75, "isotope": "49Ti", "quadrupole_coupling_size_MHz": 28.4, "highest_NQR_line_MHz": 5.72}, "Ti2": {"Vzz_1e21_V_per_m2": -4.13, "asymmetry": 0.94, "isotope": "49Ti", "quadrupole_coupling_size_MHz": 24.7, "highest_NQR_line_MHz": 4.79}, "Ti3": {"Vzz_1e21_V_per_m2": 4.85, "asymmetry": 0.57, "isotope": "49Ti", "quadrupole_coupling_size_MHz": 29.0, "highest_NQR_line_MHz": 5.99}, "O1": {"Vzz_1e21_V_per_m2": 2.15, "asymmetry": 0.41, "isotope": "17O", "quadrupole_coupling_size_MHz": 1.33, "highest_NQR_line_MHz": 0.387}, "O2": {"Vzz_1e21_V_per_m2": 0.69, "asymmetry": 0.87, "isotope": "17O", "quadrupole_coupling_size_MHz": 0.424, "highest_NQR_line_MHz": 0.115}, "O3": {"Vzz_1e21_V_per_m2": 1.26, "asymmetry": 0.92, "isotope": "17O", "quadrupole_coupling_size_MHz": 0.779, "highest_NQR_line_MHz": 0.209}, "O4": {"Vzz_1e21_V_per_m2": 0.65, "asymmetry": 0.7, "isotope": "17O", "quadrupole_coupling_size_MHz": 0.403, "highest_NQR_line_MHz": 0.112}, "O5": {"Vzz_1e21_V_per_m2": -2.24, "asymmetry": 0.29, "isotope": "17O", "quadrupole_coupling_size_MHz": 1.39, "highest_NQR_line_MHz": 0.409}, "O6": {"Vzz_1e21_V_per_m2": -2.69, "asymmetry": 0.71, "isotope": "17O", "quadrupole_coupling_size_MHz": 1.66, "highest_NQR_line_MHz": 0.461}, "O7": {"Vzz_1e21_V_per_m2": 1.03, "asymmetry": 0.34, "isotope": "17O", "quadrupole_coupling_size_MHz": 0.64, "highest_NQR_line_MHz": 0.188}, "O8": {"Vzz_1e21_V_per_m2": -1.52, "asymmetry": 0.51, "isotope": "17O", "quadrupole_coupling_size_MHz": 0.938, "highest_NQR_line_MHz": 0.269}, "O9": {"Vzz_1e21_V_per_m2": -2.16, "asymmetry": 0.6, "isotope": "17O", "quadrupole_coupling_size_MHz": 1.34, "highest_NQR_line_MHz": 0.378}}}, "ground_state": {"method": "r²SCAN", "program": "dft", "energy_above_hull_meV_per_atom": 90, "magnetic_order": "none"}, "notes_on_the_results": {"notes": ["Where the asymmetry is near 1, Vzz's sign and axis say little.", "The remaining notes are on the crystal's structure and ground state.", "The crystal's relaxation moved far from the starting structure.", "Another structure of this formula, one from the Materials Project in space group C2, lies 60 meV per atom below the crystal."]}, "run_times": {"this_property": ["r²SCAN single point with electric field gradients (28 atoms, 96 k-points): 21 s on 16 vCPUs (AMD EPYC)."]}}